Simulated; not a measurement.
{"series": "Binding of C₃H₅O₃⁻, to give M(II) with 1 × L-lactate, at a net charge of +1", "what_changes": "the element M", "about": "These values are gathered from the members' own records, and the series may have further members that aren't given here. A pair of members is compared in the methods that have both. The methods disagree on it if two put it in opposite orders, each by more than any stated margin, and it's otherwise too close to tell if one is within that margin. Signs are counted likewise. A percentage is null where the mean size is within the margin. Agreement between methods doesn't show that they're right.", "quantities": [{"quantity": "log₁₀ K of binding, with 12 outer waters", "methods_and_checks": ["Single points in def2-TZVPD and SMD water, with any CCSD(T) in a local approximation (DLPNO) and near its basis limit, on B3LYP-D4's structures and vibrations of the lowest forms that a learned potential proposed, at 25 °C. Any CCSD(T) has ωB97M-V's outer waters. All methods share their arrangements, which scatter by about 6 kJ/mol a solute, so small differences between members may be chance. Against 553 binding constants that were measured, or follow from measured constants, ωB97M-V's values with 12 outer waters were 2.5 powers of ten off on average (50% of their mean size), with a mean error of +1.8. The other methods' average misses were: PBE0-D3(BJ) 3.3, r²SCAN-D4 2.9, CCSD(T) 2.5 (on 131). Between like-charged cases that differ only in the ion or the ligand, the 2741 changes were off by 67% of their measured mean size, and 92% of the 1754 of a power of ten or more had the right sign. Within one oxidation state, the 2708 changes were off by 67% of their measured mean size, and 92% of the 1736 of a power of ten or more had the right sign. The check of ωB97M-V, whose marks were 2 powers of ten, 50% and 85%, was missed."], "members": [{"member": "Co", "note": "[Co(H₂O)₆]²⁺ + C₃H₅O₃⁻ ⇌ [Co(C₃H₅O₃)(H₂O)₅]⁺ + H₂O.", "ωB97M-V": 4.2, "PBE0-D3(BJ)": 4.2, "r²SCAN-D4": 4.5}, {"member": "Ni", "note": "[Ni(H₂O)₆]²⁺ + C₃H₅O₃⁻ ⇌ [Ni(C₃H₅O₃)(H₂O)₄]⁺ + 2 H₂O.", "ωB97M-V": 6.3, "PBE0-D3(BJ)": 7.2, "r²SCAN-D4": 6.8}, {"member": "Cu", "note": "[Cu(H₂O)₆]²⁺ + C₃H₅O₃⁻ ⇌ [Cu(C₃H₅O₃)(H₂O)₄]⁺ + 2 H₂O.", "ωB97M-V": 4.1, "PBE0-D3(BJ)": 5.3, "r²SCAN-D4": 4.9}, {"member": "Zn", "note": "[Zn(H₂O)₆]²⁺ + C₃H₅O₃⁻ ⇌ [Zn(C₃H₅O₃)(H₂O)₅]⁺ + H₂O.", "ωB97M-V": 4.0, "PBE0-D3(BJ)": 4.7, "r²SCAN-D4": 4.3, "CCSD(T)": 4.3}], "agreement": {"margin": 0.5, "all methods": {"on_each_member's_sign": {"agree": 4, "disagree": 0}, "on_each_pair's_order": {"agree": 3, "disagree": 0, "too_close_to_tell": 3}}, "PBE0-D3(BJ) against ωB97M-V": {"on_each_member's_sign": {"agree": 4, "disagree": 0}, "on_each_pair's_order": {"agree": 3, "disagree": 0, "too_close_to_tell": 3}, "mean_difference": 0.7, "mean_absolute_difference_as_percent_of_the_mean_size": 15.1, "mean_absolute_difference_in_changes_between_members_as_percent_of_their_mean_size": 54.3}, "r²SCAN-D4 against ωB97M-V": {"on_each_member's_sign": {"agree": 4, "disagree": 0}, "on_each_pair's_order": {"agree": 3, "disagree": 0, "too_close_to_tell": 3}, "mean_difference": 0.475, "mean_absolute_difference_as_percent_of_the_mean_size": 10.2, "mean_absolute_difference_in_changes_between_members_as_percent_of_their_mean_size": 24.3}}}, {"quantity": "log₁₀ K of binding, with no outer waters", "methods_and_checks": ["Single points in def2-TZVPD and SMD water, with any CCSD(T) in a local approximation (DLPNO) and near its basis limit, on B3LYP-D4's structures and vibrations of the lowest forms that a learned potential proposed, at 25 °C. Each species' form was chosen by ωB97M-V, allowing for outer waters, and so needn't be its lowest without them, or in another method. Against 553 binding constants that were measured, or follow from measured constants, ωB97M-V's values with no outer waters were 9.3 powers of ten off on average (185% of their mean size), with a mean error of +9.3. The other methods' average misses were: PBE0-D3(BJ) 10.0, r²SCAN-D4 10.1, LC-ωPBE-D3(BJ) 10.4, CCSD(T) 9.1 (on 188). Between like-charged cases that differ only in the ion or the ligand, the 2741 changes were off by 121% of their measured mean size, and 93% of the 1754 of a power of ten or more had the right sign. Within one oxidation state, the 2708 changes were off by 120% of their measured mean size, and 93% of the 1736 of a power of ten or more had the right sign. The check of ωB97M-V, whose marks were 2 powers of ten, 50% and 85%, was missed."], "members": [{"member": "Co", "note": "[Co(H₂O)₆]²⁺ + C₃H₅O₃⁻ ⇌ [Co(C₃H₅O₃)(H₂O)₅]⁺ + H₂O.", "ωB97M-V": 5.4, "PBE0-D3(BJ)": 5.8, "r²SCAN-D4": 6.1, "LC-ωPBE-D3(BJ)": 5.5}, {"member": "Ni", "note": "[Ni(H₂O)₆]²⁺ + C₃H₅O₃⁻ ⇌ [Ni(C₃H₅O₃)(H₂O)₄]⁺ + 2 H₂O.", "ωB97M-V": 7.3, "PBE0-D3(BJ)": 7.2, "r²SCAN-D4": 7.1, "LC-ωPBE-D3(BJ)": 8.0}, {"member": "Cu", "note": "[Cu(H₂O)₆]²⁺ + C₃H₅O₃⁻ ⇌ [Cu(C₃H₅O₃)(H₂O)₄]⁺ + 2 H₂O.", "ωB97M-V": 8.6, "PBE0-D3(BJ)": 8.8, "r²SCAN-D4": 9.4, "LC-ωPBE-D3(BJ)": 9.6}, {"member": "Zn", "note": "[Zn(H₂O)₆]²⁺ + C₃H₅O₃⁻ ⇌ [Zn(C₃H₅O₃)(H₂O)₅]⁺ + H₂O.", "ωB97M-V": 5.1, "PBE0-D3(BJ)": 5.4, "r²SCAN-D4": 5.6, "LC-ωPBE-D3(BJ)": 5.1, "CCSD(T)": 5.4}], "agreement": {"margin": 0.5, "all methods": {"on_each_member's_sign": {"agree": 4, "disagree": 0}, "on_each_pair's_order": {"agree": 5, "disagree": 0, "too_close_to_tell": 1}}, "PBE0-D3(BJ) against ωB97M-V": {"on_each_member's_sign": {"agree": 4, "disagree": 0}, "on_each_pair's_order": {"agree": 5, "disagree": 0, "too_close_to_tell": 1}, "mean_difference": 0.2, "mean_absolute_difference_as_percent_of_the_mean_size": 3.8, "mean_absolute_difference_in_changes_between_members_as_percent_of_their_mean_size": 12.9}, "r²SCAN-D4 against ωB97M-V": {"on_each_member's_sign": {"agree": 4, "disagree": 0}, "on_each_pair's_order": {"agree": 5, "disagree": 0, "too_close_to_tell": 1}, "mean_difference": 0.45, "mean_absolute_difference_as_percent_of_the_mean_size": 8.3, "mean_absolute_difference_in_changes_between_members_as_percent_of_their_mean_size": 25.8}, "LC-ωPBE-D3(BJ) against ωB97M-V": {"on_each_member's_sign": {"agree": 4, "disagree": 0}, "on_each_pair's_order": {"agree": 5, "disagree": 0, "too_close_to_tell": 1}, "mean_difference": 0.45, "mean_absolute_difference_as_percent_of_the_mean_size": 6.8, "mean_absolute_difference_in_changes_between_members_as_percent_of_their_mean_size": 29.0}}}, {"quantity": "the product's shortest bond from the centre to that ligand, in Å", "methods_and_checks": ["B3LYP-D4 in C-PCM water, with no outer waters. Each species' form was chosen by ωB97M-V, allowing for outer waters, and so needn't be its lowest without them, or in another method."], "members": [{"member": "Co", "note": "In [Co(C₃H₅O₃)(H₂O)₅]⁺.", "B3LYP-D4": 2.073}, {"member": "Ni", "note": "In [Ni(C₃H₅O₃)(H₂O)₄]⁺.", "B3LYP-D4": 2.016}, {"member": "Cu", "note": "In [Cu(C₃H₅O₃)(H₂O)₄]⁺.", "B3LYP-D4": 1.936}, {"member": "Zn", "note": "In [Zn(C₃H₅O₃)(H₂O)₅]⁺.", "B3LYP-D4": 2.057}]}]}